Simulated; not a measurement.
{"formula": "AgScW2O8", "space_group": "C2/c", "property": "band gap under pressure", "method": {"name": "r²SCAN, from cells of slightly less and more volume with the shape and atoms relaxed, at 0 K", "program": "dft", "known_error": "In our tests of r²SCAN on nine mostly stiff crystals without moments, the gap's dE/d ln V was on average 1.0 eV from the measured one and its dE/dP 7 meV per GPa, though a soft crystal's error per GPa can be many times that."}, "notes": ["The slopes leave out spin–orbit coupling, which can change them.", "The remaining notes are on the crystal's structure and ground state.", "r²SCAN puts Cu's and Ag's filled d levels too high, so such a compound's gap is typically 0.8 to 1.5 eV too narrow, and can close."], "structure": {"cell": {"a": 9.889, "b": 11.851, "c": 5.044, "beta": 90.28}, "sites": [["Ag", "4e", 0, 0.1498, 0.25], ["Sc", "4e", 0, 0.6675, 0.25], ["W", "8f", 0.246, 0.4111, 0.2594], ["O", "8f", 0.1197, 0.3279, 0.0941], ["O", "8f", 0.135, 0.1932, 0.638], ["O", "8f", 0.138, 0.4387, 0.5722], ["O", "8f", 0.1575, 0.0398, 0.0387]], "relaxed_in": "r²SCAN", "starting_structure": "a guess, made by putting other elements into another crystal's structure, and relaxing or resizing it with learned potentials"}, "values": {"gap_slope_with_pressure_meV_per_GPa": -34.5, "gap_slope_with_log_volume_eV": 4.36, "least_direct_gap_slope_with_log_volume_eV": 3.96, "hydrostatic_bulk_modulus_GPa": 126}, "ground_state": {"method": "r²SCAN", "program": "dft", "energy_above_hull_meV_per_atom": 0, "band_gap_eV": 2.23, "band_gap_with_spin_orbit_eV": 2.18, "magnetic_order": "none"}, "notes_on_the_results": {"notes": ["With 2% less and more volume (steps of 0.02 in ln V), and the shape and atoms relaxed, the pressure changes by +2.69 and −2.36 GPa, which is a bulk modulus of 126 GPa. Each 1% of volume changes a by 0.31%, b by 0.46% and c by 0.23%, and the angles too.", "The r²SCAN gap changes by −85 meV when squeezed and by +90 meV when stretched, so dE/d ln V is 4.36 eV and dE/dP is −34.5 meV per GPa.", "The least direct gap changes by −75 meV when squeezed and by +83 meV when stretched, so its dE/d ln V is 3.96 eV and its dE/dP is −31.4 meV per GPa."]}, "run_times": {"this_property": ["r²SCAN relaxation in a fixed cell, 7 runs (24 atoms, 128 k-points): from 20 s (4 steps) to 47 s (7 steps) on 16 vCPUs (AMD EPYC), summing to 3.3 min.", "r²SCAN single point with band energies, 3 runs (24 atoms, 30 k-points, bands at 28 k-points): 8 to 9 s each on 16 vCPUs (AMD EPYC), summing to 25 s.", "Together these used 60 vCPU-minutes."]}}